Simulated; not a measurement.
{"what": "the Ti 2p and N 1s XPS lines at a defect", "defect": "interstitial H", "place": "3.1 Å inside the electrode from interface 1", "stack": "monoclinic HfO₂(010) between TiN(001) electrodes", "series": ["XPS lines: Interstitial H, in a stack of monoclinic HfO₂(010) between TiN(001) electrodes, by its depth", "XPS lines: Interstitial H inside the electrode, for monoclinic HfO₂ between electrodes, by the electrode"], "model": "The clean cell has 288 atoms and an area of 107 Å², with sides of 10.6 and 10.7 Å. It repeats the electrode and the oxide with no vacuum, so it's a shorted capacitor with two interfaces, whose outer planes of metal are 21.5 Å apart. The electrode is 5 atomic planes of rock-salt TiN(001). It's strained by +2.5% and −3.0% in the plane, to fit the oxide, which has r²SCAN's lattice. The oxide has its exact formula, with no further oxygen for the electrode. From interface 1 to 2, its planes of 8 cations have 12, 12, 16, 16, 16, 16, 13 and 11 O atoms before, between and after them. The electrode has drawn O outwards, so that the oxide's outer layers are rebuilt and have O vacancies of their own. The learned potential PET-MAD annealed its faces from 2200 K, with springs that kept the electrode whole and the layers from mixing. r²SCAN took the lowest of 3 such stacks, tried 14 local disturbances on it (none of the last round lowered it by over 0.06 eV), and relaxed its atoms and period. It is one model, and a real interface has many structures. ", "method": "XPS binding energies by ΔSCF in VASP 6.6.1, with plane waves to 420 eV and PAW potentials, in the meta-GGA r²SCAN, the meta-GGA LAK and the GGA PBEsol, each self-consistent. A binding energy is the total energy with one core electron taken from one atom, less the ground state's, with the atoms held. The valence electrons relax about the hole. The hole is spherical and has no spin, and the other core electrons are frozen, so there are no multiplets, spin–orbit splittings, satellites or widths. The structures were relaxed beforehand in our DFT code's r²SCAN. The runs have the one k-point (¼, ¼, 0), 0.2 eV of Gaussian smearing and no spin. The electron goes to the Fermi level, so the cell stays neutral. The hole's periodic images are removed by this study's own model of a Gaussian charge between grounded plates, with the oxide's calculated optical permittivity. The metal's electrons screen the hole, partly on its own atom, whose gain is counted in the bands within about 1 eV of the Fermi level. Holes are made only in the metal and within about 5.5 Å of it, since in so small a cell a further one and its images can pull the oxide's conduction band down to the Fermi level. The defect has the lowest form that a search found near its site, from starts that were built by rule or proposed by learned potentials. It's named as it was built, and its bonds show what it became. Only a few of the added and near atoms have a hole. Most near ones were picked for a bond to an added atom or for the largest change of their potential in our DFT code, so they aren't typical. The Fermi level sets its charge. Its own images are removed by that model too, with the static permittivity and a charge that is fitted to the far atoms' levels. The PAW files are H, Hf_sv_GW, N, O and Ti_sv. Where mixing didn't settle, a run went on by direct minimisation, and any error from FEXCP is that first try's.", "known_errors": "Against measurements, this study's HSE06 values (r²SCAN's at metals) were off on average by 0.32 eV (28.4%) in 55 shifts of atoms at interfaces or defects (with the right sign in 50 of the 51 of 0.3 eV or more), 0.33 eV (12.1%) in 16 shifts between layers (with the right sign in 16 of the 16 of 0.3 eV or more) and 0.42 eV (42% of a typical shift of 1 eV) in 38 lines counted from another element's or from a metal's Fermi level. Our marks are 25% with nine right signs in ten for each of the first two groups, and 0.5 eV for the third. By those, the first misses. Without GeO₂'s values, whose miss led us to change Ge's PAW file, the first group was 0.29 eV (26.6%) off, and the first misses. 49 more measured values have no calculated one. A measured peak's assignment to a bonding is itself often inferred, and some were measured on another shell, as Ga's and Ge's 3d. As a test of the frozen core, HSE06's shifts between gas molecules were set against all-electron ΔSCF in PySCF: Ti 2p was, in one shift, 0.29 eV (7%) too large; N 1s was, on average over 5 shifts, 0.07 eV (2%) off. The oxide's binding energies include this model's interface dipole, and are probably too high: against 18 measurements, such stacks' barriers for electrons in our DFT code's HSE06 were 0.8 eV off on average (25%) with oxidised interfaces and 1.3 eV (42%) with stoichiometric ones, mostly too low. In r²SCAN, in two stacks on Ru, a 4 × 4 mesh of k-points lowered the metal's line by 0.12 to 0.13 eV, which can be most of a metal atom's shift, and six of the oxide's by up to 0.06 eV (6% of a shift of 1 eV). In four stacks, twice the area moved eight of the oxide's lines by −0.07 to +0.12 eV. It raised most those whose hole draws part of an electron into the oxide, as happens where the barrier is low. ", "notes": ["The electrode has drawn O outwards, so that the oxide's outer layers are rebuilt and have O vacancies of their own. "], "conventions": "A shift is positive where the binding energy is higher, and counts from a layer's mean line in the clean stack: Ti 2p and N 1s from that of the electrode. A mean line is that of the layer's regular inner atoms, with their mean initial state and the mean screening of up to three of them. In the oxide they are those 3 to 5.5 Å from the metal, which screens them more than it would a thick film, and so unevenly that this zero is uncertain by a few tenths of an eV. A shift's initial-state part is that of the core's Kohn–Sham level in the ground state, and its final-state part is the rest, which comes from how the hole is screened. Each binding energy is calculated as a difference from the same line in a gas, and put on an absolute scale by the measured Ti 2p₃/₂ at 465.4 eV in TiCl₄ (as given in Kahk, Faraday Discuss., 236, 364, 2022) and N 1s at 405.56 eV in NH₃ (as given in Huang, J. Chem. Theory Comput., 20, 7990, 2024). A shift uses no measured value. Bader charges are our DFT code's, in r²SCAN, without the hole. Atoms keep their numbers in the clean stack. A depth counts from the plane that divides two layers, which an interface's own atoms can lie on either side of. Added atoms follow the last. A change is an atom's binding energy with the defect, less its own in the clean stack. Places in Å count from the defect's centre, with z across the layers.", "mean_lines_of_the_clean_stack": [{"line": "Ti 2p", "layer": "electrode", "inner_atoms": 12, "of_which_a_hole_counts_in_the_mean": 1, "shift_eV": "the zero", "Ti 2p₃/₂ binding energy from the Fermi level, eV": {"r²SCAN": 455.09, "LAK": 454.97, "PBEsol": 455.52}, "standard_deviation_of_their_initial_state_shifts_in_PBEsol_eV": 0.02}, {"line": "N 1s", "layer": "electrode", "inner_atoms": 12, "of_which_a_hole_counts_in_the_mean": 1, "shift_eV": "the zero", "N 1s binding energy from the Fermi level, eV": {"r²SCAN": 397.03, "LAK": 396.97, "PBEsol": 397.26}, "standard_deviation_of_their_initial_state_shifts_in_PBEsol_eV": 0.03}], "the_same_atoms_in_the_clean_stack": [{"atom": "Ti94", "place": "2.1 Å into the electrode from the electrode's outer plane at interface 1", "bonds_angstrom": {"N61": 2.085, "N82": 2.093, "N81": 2.102, "N90": 2.106, "N109": 2.132, "N73": 2.14}, "bader_charge": 1.81, "Ti 2p shift, eV": {"r²SCAN": -0.2, "LAK": -0.21, "PBEsol": -0.19}, "parts_of_PBEsol's_shift_eV": {"initial_state": -0.19, "final_state": 0.0}, "Ti 2p₃/₂ binding energy from the Fermi level, eV": {"r²SCAN": 454.89, "LAK": 454.76, "PBEsol": 455.33}}, {"atom": "N73", "place": "2.1 Å into the electrode from the electrode's outer plane at interface 1", "bonds_angstrom": {"Ti103": 2.022, "Ti84": 2.087, "Ti76": 2.092, "Ti55": 2.094, "Ti94": 2.14, "Ti85": 2.143}, "bader_charge": -1.84, "N 1s shift, eV": {"r²SCAN": 0.22, "LAK": 0.22, "PBEsol": 0.22}, "parts_of_PBEsol's_shift_eV": {"initial_state": 0.16, "final_state": 0.06}, "N 1s binding energy from the Fermi level, eV": {"r²SCAN": 397.26, "LAK": 397.19, "PBEsol": 397.48}}], "with_the_defect": [{"place": "3.1 Å into the electrode from the electrode's outer plane at interface 1", "new_bonds_angstrom": {"Ti65–H289": 1.9, "Ti72–H289": 1.87, "Ti93–H289": 1.72, "Ti94–H289": 1.71}, "atoms_with_a_hole": [{"atom": "Ti94", "which": "bonded to the added H", "place": "2.1 Å into the electrode from the electrode's outer plane at interface 1", "bonds_angstrom": {"H289": 1.712, "N82": 2.111, "N61": 2.134, "N109": 2.136, "N81": 2.152, "N73": 2.163, "N90": 2.167}, "bader_charge": 1.78, "Ti 2p shift, eV": {"r²SCAN": -0.23, "LAK": -0.22, "PBEsol": -0.22}, "parts_of_PBEsol's_shift_eV": {"initial_state": -0.26, "final_state": 0.04}, "Ti 2p₃/₂ binding energy from the Fermi level, eV": {"r²SCAN": 454.87, "LAK": 454.74, "PBEsol": 455.31}, "change_eV": {"r²SCAN": -0.02, "LAK": -0.01, "PBEsol": -0.03}, "parts_of_PBEsol's_change_eV": {"initial_state": -0.07, "final_state": 0.04}}, {"atom": "N73", "which": "3.4 Å from the defect's centre", "place": "2.1 Å into the electrode from the electrode's outer plane at interface 1", "bonds_angstrom": {"Ti103": 2.018, "Ti76": 2.096, "Ti84": 2.099, "Ti55": 2.1, "Ti85": 2.159, "Ti94": 2.163}, "bader_charge": -1.83, "N 1s shift, eV": {"r²SCAN": 0.18, "LAK": 0.18, "PBEsol": 0.18}, "parts_of_PBEsol's_shift_eV": {"initial_state": 0.12, "final_state": 0.06}, "N 1s binding energy from the Fermi level, eV": {"r²SCAN": 397.22, "LAK": 397.15, "PBEsol": 397.44}, "change_eV": {"r²SCAN": -0.04, "LAK": -0.04, "PBEsol": -0.04}, "parts_of_PBEsol's_change_eV": {"initial_state": -0.04, "final_state": 0.0}}], "near_atoms_angstrom": {"H289": [0.0, 0.0, 0.0], "Ti94": [-1.15, -0.8, 0.99], "Ti93": [1.13, 0.81, 1.0], "Ti72": [0.87, -1.27, -1.05], "Ti65": [-0.88, 1.26, -1.12], "N60": [1.24, 0.88, -1.15], "N61": [-1.25, -0.9, -1.14], "N90": [0.94, -1.36, 1.12], "N81": [-0.94, 1.34, 1.15], "N89": [3.23, 0.41, 1.01], "N82": [-3.23, -0.44, 1.0], "N80": [1.49, 2.91, 1.04], "Ti120": [0.89, -1.15, 3.11], "N108": [1.17, 0.84, 3.13], "N109": [-1.18, -0.85, 3.12], "N73": [-1.49, -2.93, 1.03], "Ti71": [3.25, 0.41, -1.11]}, "PBEsol's initial-state changes of the near atoms' lines, with no hole, eV": {"Ti94 2p": -0.07, "Ti93 2p": -0.06, "Ti72 2p": 0.03, "Ti65 2p": 0.02, "N60 1s": 0.0, "N61 1s": 0.0, "N90 1s": -0.04, "N81 1s": -0.03, "N89 1s": -0.02, "N82 1s": -0.03, "N80 1s": -0.02, "Ti120 2p": 0.06, "N108 1s": 0.0, "N109 1s": 0.0, "N73 1s": -0.04, "Ti71 2p": 0.02}}], "agreement_of_the_functionals_on_the_changes": {"margin": 0.1, "all methods": {"on_each_atom's_sign": {"agree": 0, "disagree": 0, "too_close_to_tell": 2}, "on_each_pair's_order": {"agree": 0, "disagree": 0, "too_close_to_tell": 1}}, "LAK against r²SCAN": {"on_each_atom's_sign": {"agree": 0, "disagree": 0, "too_close_to_tell": 2}, "on_each_pair's_order": {"agree": 0, "disagree": 0, "too_close_to_tell": 1}, "mean_difference": 0.005, "mean_absolute_difference_as_percent_of_the_mean_size": null, "mean_absolute_difference_in_changes_between_atoms_as_percent_of_their_mean_size": null}, "PBEsol against r²SCAN": {"on_each_atom's_sign": {"agree": 0, "disagree": 0, "too_close_to_tell": 2}, "on_each_pair's_order": {"agree": 0, "disagree": 0, "too_close_to_tell": 1}, "mean_difference": -0.005, "mean_absolute_difference_as_percent_of_the_mean_size": null, "mean_absolute_difference_in_changes_between_atoms_as_percent_of_their_mean_size": null}}, "median minutes for one hole on 32 CPUs, with each functional starting from the last one's orbitals": {"PBEsol": 17.4, "r²SCAN": 13.8, "LAK": 17.4}, "run_times": ["single points of the ground state in VASP, in PBEsol, then r²SCAN, then LAK, 2 runs (288 to 289 atoms): 3,240 to 6,211 s each on 32 vCPUs (AMD EPYC).", "single points with a core hole in VASP, in PBEsol, then r²SCAN, then LAK, 6 runs (288 to 289 atoms): 1,648 to 4,016 s each on 32 vCPUs (AMD EPYC)."]}